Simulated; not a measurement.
{"formula": "La2NSeF", "space_group": "C2/m", "property": "lattice thermal conductivity", "of": {"temperature_K": 300}, "method": {"name": "the phonons' Boltzmann equation with three-phonon, four-phonon and isotope scattering, and wave-like tunnelling between branches, on forces from r²SCAN", "program": "The DFT code, phono3py 4.13 and FourPhonon 1.3, with our own scripts for the force constants", "known_error": "In our test of r²SCAN near 300 K on 44 crystals that are bonded in three dimensions, it lay typically 13% above single crystals' measured values and 50% above polycrystals', and one in ten was off by a factor of 2."}, "notes": ["The crystal is taken as perfectly ordered, and any mixing of its elements on one kind of site, as in a solid solution, would usually lower the conductivity, and greatly if their masses differ widely.", "The conductivity is a mean over directions, for the perfect lattice as it is at 0 K, whether or not that survives to this temperature.", "The force constants were fitted to the forces in 142 randomly displaced supercells, with Born charges found by perturbation theory with r²SCAN.", "The strongest bonds set the cubic forces' share, which says little of a loosely held atom.", "The carriers' medians are weighted by the heat that each mode carries, and that of the free path needn't be the product of the other two. These medians follow whichever modes still carry the heat, so more scattering can raise them.", "The carriers' speed along a direction is only its part that way, and the figures that name no direction are of the mean.", "Branches are counted from the lowest at each wavevector.", "The phonons' mesh has 1,050 wavevectors, and a listed mode's share of the heat is that of all its equivalent wavevectors together. The modes nearest Γ also stand for the longer waves that the mesh misses, so their shares, and those of the lowest frequencies, depend on the mesh.", "Tunnelling between branches is in the conductivity, and is left out of the shares of the heat and of the medians.", "An element's sites are numbered in the order in which the structure lists them.", "Wavevectors q are in the reciprocal axes of the conventional cell.", "The remaining notes are on the crystal's structure and ground state.", "The gap in r²SCAN is typically 20 to 30% too narrow, by our tests."], "structure": {"cell": {"a": 13.559, "b": 4.073, "c": 9.865, "beta": 125.72}, "sites": [["La", "4i", 0.0628, 0, 0.3286], ["La", "4i", 0.3414, 0, 0.9184], ["N", "4i", 0.4609, 0, 0.8178], ["Se", "4i", 0.3163, 0, 0.3645], ["F", "4i", 0.1541, 0, 0.9294]], "relaxed_in": "r²SCAN", "starting_structure": "a calculated one from the Alexandria database"}, "values": {"conductivity_W_per_m_K": 3.5, "conductivity_by_axis_W_per_m_K": {"a": 2.1, "b": 5.1, "c": 2.7}, "principal_conductivities_W_per_m_K": [2.0, 3.4, 5.1], "isotopically_pure_conductivity_W_per_m_K": 3.5, "conductivity_in_100_nm_grains_W_per_m_K": 2.6, "conductivity_by_axis_within_one_100_nm_grain_W_per_m_K": {"a": 1.4, "b": 4.1, "c": 1.9}, "frequency_below_which_heat_is_carried_in_100_nm_grains_cm-1": {"50%": 62, "90%": 189}, "percent_of_heat_by_the_lowest_three_branches_in_100_nm_grains": 53, "lattice_thermal_diffusivity_mm2_per_s": 2.1, "isochoric_heat_capacity_MJ_per_m3_K": 1.69, "heat_carriers": {"median_free_path_nm": 22, "median_speed_km_per_s": 2.0, "median_lifetime_ps": 10, "percent_of_heat_capacity_that_carries_half_the_heat": 1.9}, "heat_carriers_along_the_best_direction": {"median_speed_km_per_s": 1.6, "median_lifetime_ps": 7.7, "percent_of_heat_capacity_that_carries_half_the_heat": 2.3}, "heat_carriers_along_the_worst_direction": {"median_speed_km_per_s": 1.3, "median_lifetime_ps": 15, "percent_of_heat_capacity_that_carries_half_the_heat": 0.68}, "frequency_below_which_heat_is_carried_cm-1": {"50%": 48, "90%": 146}, "percent_of_heat_by_frequency_cm-1": {"0 to 50": 53, "50 to 100": 24, "100 to 150": 14, "150 to 200": 2, "200 to 250": 0, "250 to 300": 2, "300 to 350": 0, "over 350": 5}, "percent_of_heat_by_branch": {"1": 24, "2": 23, "3": 17, "4": 4, "5": 3, "6": 3, "7 to 30": 26}, "modes_that_carry_the_most_heat": [{"branch": 3, "at": "q = (1/5, 0, 0)", "equivalent_wavevectors": 2, "frequency_cm-1": 26, "speed_km_per_s": 4.3, "lifetime_ps": 60, "percent_of_heat": 2.2}, {"branch": 3, "at": "q = (0, 0, 1/7)", "equivalent_wavevectors": 2, "frequency_cm-1": 28, "speed_km_per_s": 4.7, "lifetime_ps": 45, "percent_of_heat": 2.0}, {"branch": 2, "at": "q = (1/5, 0, −1/7)", "equivalent_wavevectors": 2, "frequency_cm-1": 14, "speed_km_per_s": 2.6, "lifetime_ps": 140, "percent_of_heat": 1.7}, {"branch": 1, "at": "q = (0, 1/15, 0)", "equivalent_wavevectors": 2, "frequency_cm-1": 10, "speed_km_per_s": 1.8, "lifetime_ps": 240, "percent_of_heat": 1.6}, {"branch": 1, "at": "q = (1/5, 1/15, −1/7)", "equivalent_wavevectors": 4, "frequency_cm-1": 19, "speed_km_per_s": 2.4, "lifetime_ps": 76, "percent_of_heat": 1.4}, {"branch": 2, "at": "q = (1/5, 1/15, −1/7)", "equivalent_wavevectors": 4, "frequency_cm-1": 20, "speed_km_per_s": 2.7, "lifetime_ps": 44, "percent_of_heat": 1.1}, {"branch": 3, "at": "q = (1/5, 1/15, 0)", "equivalent_wavevectors": 4, "frequency_cm-1": 35, "speed_km_per_s": 4.4, "lifetime_ps": 17, "percent_of_heat": 1.1}, {"branch": 1, "at": "q = (1/5, 0, 0)", "equivalent_wavevectors": 2, "frequency_cm-1": 13, "speed_km_per_s": 2.5, "lifetime_ps": 78, "percent_of_heat": 1.0}], "heat_capacity_weighted_anharmonic_linewidth_percent_of_frequency": 2.0, "cubic_forces_at_classical_thermal_displacements_percent_of_harmonic": 15, "four_phonon_percent_of_heat_carrying_phonons_scattering": 11, "tunnelling_percent_of_conductivity": 5}, "ground_state": {"method": "r²SCAN", "program": "dft", "energy_above_hull_meV_per_atom": 16, "magnetic_order": "none"}, "notes_on_the_results": {"notes": ["The direction of the lowest principal value lies 10° from a.", "The conductivity would be 17% higher without four-phonon scattering, and 3% lower in the relaxation-time approximation.", "Our own correction for the longest sound waves, which phono3py's mesh samples poorly, gives 9% of the conductivity.", "The grains' walls are taken to scatter every phonon. The conductivity in grains includes 0.18 W/(m K) of tunnelling, which was calculated again with the walls' scattering added to the modes' widths. The values by axis within one grain include tunnelling.", "Tunnelling isn't calculated again for the mean values without four-phonon scattering and with one isotope of each element, but is held at 0.18 W/(m K).", "By the fitted force constants, the lowest optical mode at Γ is 65 cm⁻¹, with 90% of its kinetic energy on La (68% on La1 and 23% on La2); and the lowest mode of the waves that double the cell, at the zone-boundary point q = (1, 0, 0), is 24 cm⁻¹, with 65% of its kinetic energy on La (49% on La1 and 16% on La2) and 30% on Se. Under 40 cm⁻¹ the fit can be off by tens of cm⁻¹, and can hide a weak instability. A mode can be low because its atoms are heavy, so these shares needn't show which atom is held most loosely.", "A separate calculation of its harmonic spectrum, by frozen waves, found no imaginary mode at its own wavevectors."]}, "run_times": {"this_property": ["Drawing of randomly displaced supercells: 2 s on 4 vCPUs (AMD EPYC).", "r²SCAN single point, 122 runs: from 12 s (30 atoms, 4 k-points) to 38 s (50 atoms, 4 k-points) on 4 vCPUs (AMD EPYC), summing to 49 min.", "r²SCAN single point, 24 runs: from 9 s (40 atoms, 2×2×2 k-mesh) to 19 s (50 atoms, 2×2×2 k-mesh) on 16 vCPUs (AMD EPYC), summing to 5.5 min.", "r²SCAN DFPT permittivity and Born charges with their ground state (10 atoms, 81 k-points, further k-points of its own for the field's response): 22 s on 16 vCPUs (AMD EPYC).", "phono3py and FourPhonon, phonon Boltzmann transport with three-phonon scattering and randomly sampled four-phonon processes, after a fit of force constants to given forces (10 atoms, 1,050 three-phonon q-points): 5.5 min on 16 vCPUs (Intel Xeon).", "Together these used 6.3 vCPU-hours."]}}